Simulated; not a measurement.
{"formula": "C6H10N4O", "space_group": "P-1", "property": "spin–orbit splittings at the band edges", "method": {"name": "r²SCAN with spin–orbit coupling", "program": "dft", "known_error": "In our tests on 11 semiconductors with no atom heavier than tellurium, r²SCAN's split-off energies were typically 5% under the measured ones (in Carrier and Wei, arXiv:cond-mat/0403409), while its gaps are usually too narrow, and its spin splittings have had only one test against measurement (Sakano et al., arXiv:1205.3005)."}, "notes": ["The bands, and so the gap, were made self-consistent with spin–orbit coupling, with no atom moved.", "The crystal has an inversion, which with time reversal keeps every level twofold, so no band's spins are split.", "Coordinates of k are in the reciprocal axes of the conventional cell.", "The remaining notes are on the crystal's structure and ground state.", "In a crystal of molecules, the gap in r²SCAN+rVV10 was typically 35 to 45% narrower than by G₀W₀ in our tests."], "structure": {"cell": {"a": 7.135, "b": 8.011, "c": 8.44, "alpha": 71.11, "beta": 64.8, "gamma": 75.89}, "sites": [["C", "2i", 0.0408, 0.1855, 0.1087], ["C", "2i", 0.0589, 0.3149, 0.1856], ["C", "2i", 0.1025, 0.5508, 0.762], ["C", "2i", 0.2518, 0.3125, 0.1918], ["C", "2i", 0.2997, 0.6899, 0.2843], ["C", "2i", 0.3982, 0.8766, 0.4136], ["H", "2i", 0.1536, 0.9083, 0.9534], ["H", "2i", 0.1333, 0.7292, 0.3507], ["H", "2i", 0.2715, 0.7321, 0.8528], ["H", "2i", 0.2343, 0.9107, 0.493], ["H", "2i", 0.3316, 0.6637, 0.1561], ["H", "2i", 0.3537, 0.5731, 0.3708], ["H", "2i", 0.3538, 0.9496, 0.1704], ["H", "2i", 0.4305, 0.1907, 0.8281], ["H", "2i", 0.4646, 0.7589, 0.4904], ["H", "2i", 0.4831, 0.9887, 0.3733], ["O", "2i", 0.197, 0.0747, 0.049], ["N", "2i", 0.142, 0.8174, 0.8978], ["N", "2i", 0.2403, 0.4406, 0.7194], ["N", "2i", 0.4139, 0.3059, 0.1972], ["N", "2i", 0.4141, 0.8383, 0.2479]], "relaxed_in": "r²SCAN+rVV10", "starting_structure": "a measured one from the Crystallography Open Database"}, "values": {"r²SCAN_gap_without_the_coupling_eV": 4.23, "r²SCAN_gap_with_the_coupling_eV": 4.23, "valence_top_at": "zone-boundary point k = (0.5, 0, 0.5)", "conduction_bottom_at": "near k = (0.37, 0.63, 0.33)", "valence_spin_splitting_meV": 0, "valence_spin_splitting_coefficient_α_eV_Å": 0, "conduction_spin_splitting_meV": 0, "conduction_spin_splitting_coefficient_α_eV_Å": 0}, "ground_state": {"method": "r²SCAN+rVV10", "program": "dft", "energy_above_hull_meV_per_atom": 190, "magnetic_order": "none"}, "notes_on_the_results": {"notes": ["Without the coupling, neither edge is a threefold level that lies clear of the other bands, so no split-off energy is given.", "The remaining notes are on the crystal's structure and ground state.", "Its volume ends 6% smaller than in the measured structure from which it began. The calculation leaves out thermal and zero-point expansion."]}, "run_times": {"this_property": ["r²SCAN single point, 2 runs (42 atoms): 4 s (36 k-points) and 11 s (100 k-points) on 16 vCPUs (AMD EPYC).", "r²SCAN single point with band energies, 2 runs (42 atoms, 36 k-points): 8 s (bands at 23 k-points) and 9 s (bands at 126 k-points) on 16 vCPUs (AMD EPYC).", "r²SCAN+SOC single point with band energies (42 atoms, 36 k-points, with a search for the band edges over many further k-points): 28 s on 16 vCPUs (Intel Xeon).", "Together these used 16 vCPU-minutes."]}}